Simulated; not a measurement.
{"formula": "Ba2CaBi2", "space_group": "P-3m1", "property": "band gap under pressure", "method": {"name": "r²SCAN+rVV10, from cells of slightly less and more volume with the shape and atoms relaxed, at 0 K", "program": "dft", "known_error": "In our tests of r²SCAN on nine mostly stiff crystals without moments, the gap's dE/d ln V was on average 1.0 eV from the measured one and its dE/dP 7 meV per GPa, though a soft crystal's error per GPa can be many times that."}, "notes": ["The remaining notes are on the crystal's structure and ground state.", "The ground state's two gaps alone don't show whether spin–orbit coupling has inverted the bands.", "Without spin–orbit coupling, the gap in r²SCAN+rVV10 of a compound of Pb, Bi or Po can be far wider than the real one, as it is in PbTe and Bi₂Te₃.", "With spin–orbit coupling a gap in r²SCAN+rVV10 is usually too narrow, unless the bands are inverted, so it needn't be nearer the real one than the gap without."], "caution": "Some of these results are doubtful; see the notes after them.", "values": {"gap_slope_with_pressure_meV_per_GPa": 62.3, "gap_slope_with_log_volume_eV": -1.72, "least_direct_gap_slope_with_log_volume_eV": -1.72, "hydrostatic_bulk_modulus_GPa": 27.6}, "structure": {"cell": {"a": 5.754, "c": 7.41}, "sites": [["Ba", "2d", "1/3", "2/3", 0.3035], ["Ca", "1a", 0, 0, 0], ["Bi", "2d", "1/3", "2/3", 0.8038]], "relaxed_in": "r²SCAN+rVV10", "starting_structure": "a guess, made by putting other elements into another crystal's structure, and relaxing or resizing it with learned potentials"}, "ground_state": {"method": "r²SCAN+rVV10", "program": "dft", "energy_above_hull_meV_per_atom": 112, "band_gap_eV": 0.42, "band_gap_with_spin_orbit_eV": 0.29, "magnetic_order": "none"}, "notes_on_the_results": {"notes": ["With 2% less and more volume (steps of 0.02 in ln V), and the shape and atoms relaxed, the pressure changes by +0.57 and −0.53 GPa, which is a bulk modulus of 27.6 GPa. Each 1% of volume changes a by 0.31% and c by 0.37%.", "The r²SCAN+rVV10 gap changes by +34 meV when squeezed and by −35 meV when stretched, so dE/d ln V is −1.72 eV and dE/dP is 62.3 meV per GPa.", "The gap stays direct, so the least direct gap has nearly the same slope.", "Spin–orbit coupling may invert the bands, and these values, which leave it out, could then be far off.", "The remaining notes are on the crystal's structure and ground state.", "Another structure of this formula, one from Alexandria in space group Cmc2_1, lies 111 meV per atom below the crystal."]}, "run_times": {"this_property": ["r²SCAN+rVV10 relaxation in a fixed cell, 7 runs (5 atoms, 240 k-points): from 7 s to 12 s (both of those: 2 steps) on 16 vCPUs (Intel Xeon), summing to 62 s.", "r²SCAN+rVV10 single point with band energies, 3 runs (5 atoms, bands at 35 k-points): from 14 s (135 k-points) to 15 s (144 k-points) on 4 vCPUs (Intel Xeon), summing to 44 s.", "Together these used 19 vCPU-minutes."]}}